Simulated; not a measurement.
{"material": "Pd₂Ge on InAs(001)", "family": "semiconductors under one contact", "design": {"semiconductor": "InAs", "face": "(001)", "contact": "Pd2Ge"}, "name": "Pd₂Ge on InAs(001)", "semiconductor": "InAs", "semiconductor_face": "(001)", "contact": "Pd2Ge", "contact_structure": "Fe₂P type", "contact_space_group": "P-62m", "spin": "none, so any magnetic order is left out", "terminating_element": null, "segregated_element": null, "method": "Periodic cells of alternating semiconductor and contact, each with two interfaces and its own orientation of the contact, which takes the strain. The learned potential PET-MAD chose each cell's endings and arrangement. Our DFT code then relaxed all but the semiconductor's middle in r²SCAN (PAW, 480 eV). A barrier joins r²SCAN's Fermi level to the bulk's HSE06 band edges through the electrostatic potential in that middle, with spin–orbit coupling in the valence edge. It and the interface energy are means of the cell's two interfaces. The interface energy is against the bulk semiconductor and the strained contact, whose strain energy is the learned potential's, at the chemical potentials given, which are in the middle of any range that is left free, and against the pure element for any added atoms. That with no reservoir has each cell at the potentials that favour it least, of those that the two crystals allow. A relaxation has settled once its forces are under 0.12 eV/Å and the next step promises under 0.03 eV, or once they are under 0.35 eV/Å and two steps have gained under 0.03 eV.", "check_against_measurements": {"summary": "The calculated electron barriers were compared with 84 published values, for cleanly laid metals and a few silicides on 16 semiconductors, and their difference between two semiconductors under one contact was 0.42 eV off (root mean square), or 0.38 eV without two partly finished cases. Diamond, SiC, GaN and ZnO were then set aside, as their barriers had been 0.6 to 1.2 eV off in separate checks of changing the contact, and on the other eleven it was 0.30 eV off, against 0.58 eV for predicting none, with barriers that were 0.16 eV too low on average, and nearly 0.4 eV on ZnS, ZnTe and CdTe. The difference between two contacts on one III–V crystal was worse than predicting none, and so was that between two nitrides or other such compounds on Si or Ge. On Ge, counting a later comparison, six of the seven contacts that were calculated under 0.35 eV measure 0.49 to 0.60. The ordered alloys, InAs, GaSb, AlSb, AlP, BP, BAs, BeTe, CdSe, the polar faces of CdS, compound contacts on any of these but Si and Ge, hole barriers, interface energies and the effect of changing the face are unchecked.", "properties": {"electron barrier": {"bar": "missed, with an error in a change of 0.42 eV, against a bar of 0.40 and 1.50 for predicting no change, once two partly finished cases are counted", "least_change_taken_as_resolved": "0.45 eV"}}, "failed": {"a barrier's change between two contacts on one III–V crystal": "an error in a change of 0.22 eV, against a bar of 0.40 and 0.17 for predicting no change", "a barrier's change between two nitrides or other such compounds on Si or Ge": "an error in a change of 0.36 eV, against a bar of 0.40 and 0.26 for predicting no change"}}, "notes": ["arsenic's chemical potential is against its layers as r²SCAN relaxed them, which lie much further apart than in grey arsenic", "every interface is clean and at 0 K; the search lets the outer 3 to 4 Å of each crystal mix, which for a reactive metal can take up most or all of the contact, as that may be only 11 Å thick", "the search is short and can miss the lowest arrangement, and the barriers have no image lowering or band bending", "the k-mesh is shifted to leave out the zone's centre, so states at a band's very edge aren't sampled; a negative barrier means that the Fermi level lies in the band, and its size is rough", "VASP supplied the band edges' small steps from the k-mesh to the true extrema, and the spin–orbit shift"], "caution": "Some of these results are doubtful; see the notes after them.", "electron_barrier_eV": -0.42, "hole_barrier_eV": 0.67, "hse06_band_gap_eV": 0.25, "interface_energy_J_per_m2": 0.75, "interface_energy_with_no_reservoir_J_per_m2": 1.2, "values_are": "means over the cells", "cells_without_a_result": 0, "barrier_standard_error_eV": 0.1, "barrier_standard_error_is": "from the 0.14 eV by which such a contact's cells usually scatter", "chemical_potentials_against_the_elements_eV": {"In": -0.39, "As": -0.39, "Pd": -0.4, "Ge": -0.8}, "cells": [{"contact_face": "(10-10)", "contact_strains_percent": [2.2, -2.4], "area_angstrom2": 93.3, "formula": "As36Ge29In39Pd67", "electron_barrier_eV": -0.36, "hole_barrier_eV": 0.61, "interface_energy_J_per_m2": 0.74, "rough_electron_barriers_at_the_semiconductors_upper_and_lower_faces_from_the_field_in_its_middle_eV": [-0.45, -0.27], "k_mesh": [4, 4, 1], "largest_force_eV_per_angstrom": 0.047, "relaxation_settled": true, "thickest_mixed_layer_angstrom": 0.5, "contact_atoms": 96, "contact_atoms_over_3.6_angstrom_from_the_semiconductors": 65, "structure_from_the_learned_potential": {"lattice_angstrom": [[4.319, 8.638, 0.0], [-8.638, 4.319, 0.0], [1.488, -3.442, 37.98]], "species": ["Pd", "Pd", "Pd", "Ge", "Pd", "Pd", "Pd", "Pd", "Pd", "Ge", "Ge", "Ge", "Pd", "Pd", "Pd", "Pd", "Ge", "As", "Pd", "Pd", "In", "In", "Pd", "In", "In", "In", "As", "As", "As", "As", "As", "In", "In", "In", "In", "In", "As", "As", "As", "As", "As", "In", "In", "In", "In", "In", "As", "As", "As", "As", "As", "In", "In", "In", "In", "In", "As", "As", "As", "As", "As", "In", "In", "In", "In", "In", "As", "As", "As", "As", "As", "In", "In", "In", "In", "In", "As", "As", "As", "As", "As", "In", "In", "In", "In", "In", "As", "As", "As", "As", "As", "In", "In", "In", "In", "Pd", "Pd", "Pd", "Pd", "Ge", "Ge", "Pd", "Ge", "Pd", "Pd", "Pd", "Ge", "Pd", "Pd", "Pd", "Pd", "Pd", "Pd", "Pd", "Pd", "Ge", "Ge", "Ge", "Ge", "Pd", "Pd", "Pd", "Pd", "Pd", "Pd", "Pd", "Pd", "Ge", "Ge", "Ge", "Ge", "Pd", "Pd", "Pd", "Pd", "Pd", "Pd", "Pd", "Pd", "Ge", "Ge", "Ge", "Ge", "Pd", "Pd", "Pd", "Pd", "Pd", "Pd", "Pd", "Pd", "Ge", "Ge", "Ge", "Ge", "Pd", "Pd", "Pd", "Pd", "Pd", "Pd", "Pd", "Pd", "Ge", "Ge", "Ge", "Ge", "Pd", "Pd", "Pd", "Pd"], "cartesian_positions_angstrom": [[2.895, 9.151, -14.805], [-3.5, 7.116, -14.62], [-6.712, 5.994, -14.505], [-2.201, 3.124, -14.616], [-0.328, 8.15, -14.45], [-4.431, 4.253, -14.584], [-3.327, 11.851, -14.6], [-1.059, 5.365, -14.545], [2.006, 6.38, -14.533], [-4.407, 9.605, -14.487], [-1.191, 10.637, -14.367], [1.094, 4.08, -14.339], [0.861, 10.347, -13.003], [-0.428, 2.489, -12.918], [-2.636, 9.333, -12.786], [-5.517, 8.206, -12.695], [-4.592, 5.932, -12.729], [-0.073, 0.071, -12.733], [-6.251, 4.117, -12.365], [-2.667, 4.425, -12.339], [1.54, 7.751, -12.269], [-1.592, 6.864, -12.256], [0.587, 5.208, -12.184], [-0.938, 10.673, -11.048], [-7.146, 6.552, -11.04], [-2.023, 2.271, -10.695], [2.205, 4.683, -10.257], [-2.173, 8.506, -10.123], [-2.155, 4.767, -9.874], [-6.409, 4.284, -9.816], [2.156, 8.492, -9.758], [-4.355, 8.641, -8.555], [0.109, 4.331, -8.501], [-0.072, 8.578, -8.353], [-4.285, 12.837, -8.309], [-4.23, 4.393, -8.293], [-0.011, 10.792, -6.886], [-4.328, 6.574, -6.869], [-4.31, 10.681, -6.862], [0.018, 2.153, -6.932], [0.001, 6.421, -6.859], [2.16, 6.478, -5.344], [-2.16, 2.16, -5.344], [-2.16, 6.478, -5.344], [-2.16, 10.797, -5.344], [-6.478, 6.478, -5.344], [2.16, 8.638, -3.818], [-2.16, 4.319, -3.818], [-2.16, 8.638, -3.818], [-6.478, 4.319, -3.818], [2.16, 4.319, -3.818], [-4.319, 8.638, -2.29], [0.0, 0.0, -2.29], [0.0, 4.319, -2.29], [0.0, 8.638, -2.29], [-4.319, 4.319, -2.29], [-4.319, 10.797, -0.764], [0.0, 2.16, -0.764], [0.0, 6.478, -0.764], [-4.319, 2.16, -0.764], [-4.319, 6.478, -0.764], [-2.16, 6.478, 0.764], [-2.16, 10.797, 0.764], [-6.478, 6.478, 0.764], [2.16, 6.478, 0.764], [-2.16, 2.16, 0.764], [-2.16, 8.638, 2.29], [-6.478, 4.319, 2.29], [2.16, 4.319, 2.29], [2.16, 8.638, 2.29], [-2.16, 4.319, 2.29], [0.0, 4.319, 3.818], [0.0, 8.638, 3.818], [-4.319, 4.319, 3.818], [-4.319, 8.638, 3.818], [4.319, 8.638, 3.818], [0.0, 6.478, 5.344], [-4.319, 2.16, 5.344], [-4.319, 6.478, 5.344], [-4.319, 10.797, 5.344], [0.0, 2.16, 5.344], [-6.45, 6.492, 6.868], [2.132, 6.536, 6.853], [-2.158, 2.263, 6.836], [-2.147, 6.446, 6.891], [-2.161, 10.728, 6.851], [2.145, 4.369, 8.385], [-6.238, 4.234, 8.404], [1.85, 8.709, 8.446], [-2.416, 4.35, 8.532], [-2.07, 8.578, 8.567], [-0.074, 0.772, 9.3], [-4.323, 9.148, 9.839], [-0.045, 3.678, 9.754], [-0.18, 10.09, 9.858], [-1.156, 6.158, 10.066], [-4.382, 4.287, 10.136], [2.406, 6.98, 10.328], [-2.95, 11.776, 10.508], [-3.047, 6.118, 11.676], [0.305, 7.299, 11.714], [-1.981, 8.435, 11.643], [-6.116, 5.023, 11.787], [0.285, 1.92, 11.805], [-5.195, 7.325, 11.753], [1.61, 9.488, 11.838], [3.736, 8.185, 12.0], [-2.058, 3.699, 11.884], [1.08, 4.763, 11.997], [-0.788, 11.027, 12.265], [-4.29, 10.027, 12.322], [-1.107, 5.956, 13.336], [-4.21, 4.777, 13.423], [2.092, 6.93, 13.431], [-2.978, 12.276, 13.502], [-2.323, 9.839, 13.806], [-5.808, 8.779, 13.804], [-3.171, 2.408, 13.782], [-0.266, 3.503, 13.738], [-1.03, 0.815, 14.205], [-0.122, 8.575, 14.05], [-6.584, 6.322, 14.079], [-3.416, 7.476, 14.096], [-4.429, 10.621, 15.332], [0.882, 5.303, 15.4], [-5.352, 3.038, 15.394], [-2.215, 4.211, 15.381], [-7.656, 4.546, 15.777], [1.929, 7.773, 15.733], [-4.562, 5.622, 15.722], [-1.332, 6.745, 15.681], [0.121, 2.598, 16.066], [1.252, 10.131, 16.091], [-5.425, 7.962, 16.105], [-2.063, 9.072, 16.126], [3.4, 9.013, 17.642], [0.123, 7.958, 17.668], [-6.382, 5.751, 17.718], [-3.203, 6.89, 17.608], [-1.778, 2.948, 17.656], [-0.685, 10.487, 17.662], [1.341, 4.053, 17.672], [-4.025, 9.396, 17.62], [-2.929, 11.632, 17.659], [2.464, 6.299, 17.652], [-3.975, 4.151, 17.672], [-0.868, 5.268, 17.664], [0.091, 2.587, 19.241], [1.24, 10.158, 19.208], [-5.352, 8.01, 19.201], [-2.108, 9.074, 19.172], [-7.763, 4.512, 19.587], [1.981, 7.794, 19.588], [-4.482, 5.654, 19.596], [-1.339, 6.736, 19.602], [-2.21, 4.174, 19.997], [-5.431, 3.084, 19.916], [0.944, 5.298, 19.891], [-4.418, 10.646, 19.992], [-1.109, 0.91, 21.172], [-0.087, 8.507, 21.106], [-6.523, 6.282, 21.121], [-3.361, 7.423, 21.175], [-0.119, 3.494, 21.565], [-3.437, 2.389, 21.52], [-5.762, 8.801, 21.528], [-2.304, 9.962, 21.48], [-0.969, 5.886, 21.91], [-4.252, 4.746, 21.918], [2.13, 6.895, 21.907], [-3.041, 12.323, 21.912]]}, "structure_relaxed_in_r2scan": {"lattice_angstrom": [[4.319, 8.638, 0.0], [-8.638, 4.319, 0.0], [1.461, -3.406, 37.977]], "species": ["Pd", "Pd", "Pd", "Ge", "Pd", "Pd", "Pd", "Pd", "Pd", "Ge", "Ge", "Ge", "Pd", "Pd", "Pd", "Pd", "Ge", "As", "Pd", "Pd", "In", "In", "Pd", "In", "In", "In", "As", "As", "As", "As", "As", "In", "In", "In", "In", "In", "As", "As", "As", "As", "As", "In", "In", "In", "In", "In", "As", "As", "As", "As", "As", "In", "In", "In", "In", "In", "As", "As", "As", "As", "As", "In", "In", "In", "In", "In", "As", "As", "As", "As", "As", "In", "In", "In", "In", "In", "As", "As", "As", "As", "As", "In", "In", "In", "In", "In", "As", "As", "As", "As", "As", "In", "In", "In", "In", "Pd", "Pd", "Pd", "Pd", "Ge", "Ge", "Pd", "Ge", "Pd", "Pd", "Pd", "Ge", "Pd", "Pd", "Pd", "Pd", "Pd", "Pd", "Pd", "Pd", "Ge", "Ge", "Ge", "Ge", "Pd", "Pd", "Pd", "Pd", "Pd", "Pd", "Pd", "Pd", "Ge", "Ge", "Ge", "Ge", "Pd", "Pd", "Pd", "Pd", "Pd", "Pd", "Pd", "Pd", "Ge", "Ge", "Ge", "Ge", "Pd", "Pd", "Pd", "Pd", "Pd", "Pd", "Pd", "Pd", "Ge", "Ge", "Ge", "Ge", "Pd", "Pd", "Pd", "Pd", "Pd", "Pd", "Pd", "Pd", "Ge", "Ge", "Ge", "Ge", "Pd", "Pd", "Pd", "Pd"], "cartesian_positions_angstrom": [[2.897, 9.163, -14.793], [-3.471, 7.128, -14.598], [-6.704, 5.98, -14.554], [-2.179, 3.129, -14.626], [-0.319, 8.163, -14.456], [-4.391, 4.266, -14.567], [-3.345, 11.844, -14.589], [-1.069, 5.36, -14.56], [2.048, 6.381, -14.545], [-4.387, 9.582, -14.526], [-1.185, 10.662, -14.399], [1.082, 4.087, -14.394], [0.863, 10.369, -13.005], [-0.406, 2.499, -12.944], [-2.638, 9.348, -12.821], [-5.531, 8.216, -12.748], [-4.596, 5.94, -12.727], [-0.114, 0.057, -12.72], [-6.265, 4.154, -12.384], [-2.66, 4.442, -12.311], [1.515, 7.781, -12.296], [-1.6, 6.886, -12.306], [0.597, 5.226, -12.213], [-0.961, 10.697, -11.077], [-7.129, 6.561, -11.061], [-1.968, 2.229, -10.728], [2.166, 4.695, -10.237], [-2.152, 8.505, -10.122], [-2.161, 4.721, -9.843], [-6.414, 4.282, -9.802], [2.153, 8.459, -9.741], [-4.35, 8.644, -8.594], [0.109, 4.342, -8.501], [-0.075, 8.588, -8.364], [-4.281, 12.829, -8.297], [-4.252, 4.409, -8.288], [-0.011, 10.798, -6.869], [-4.331, 6.593, -6.856], [-4.31, 10.67, -6.847], [0.013, 2.158, -6.915], [-0.002, 6.433, -6.847], [2.16, 6.478, -5.344], [-2.16, 2.16, -5.344], [-2.16, 6.478, -5.344], [-2.16, 10.797, -5.344], [-6.478, 6.478, -5.344], [2.16, 8.638, -3.818], [-2.16, 4.319, -3.818], [-2.16, 8.638, -3.818], [-6.478, 4.319, -3.818], [2.16, 4.319, -3.818], [-4.319, 8.638, -2.29], [0.0, 0.0, -2.29], [0.0, 4.319, -2.29], [0.0, 8.638, -2.29], [-4.319, 4.319, -2.29], [-4.319, 10.797, -0.764], [0.0, 2.16, -0.764], [0.0, 6.478, -0.764], [-4.319, 2.16, -0.764], [-4.319, 6.478, -0.764], [-2.16, 6.478, 0.764], [-2.16, 10.797, 0.764], [-6.478, 6.478, 0.764], [2.16, 6.478, 0.764], [-2.16, 2.16, 0.764], [-2.16, 8.638, 2.29], [-6.478, 4.319, 2.29], [2.16, 4.319, 2.29], [2.16, 8.638, 2.29], [-2.16, 4.319, 2.29], [0.0, 4.319, 3.818], [0.0, 8.638, 3.818], [-4.319, 4.319, 3.818], [-4.319, 8.638, 3.818], [4.319, 8.638, 3.818], [0.0, 6.478, 5.344], [-4.319, 2.16, 5.344], [-4.319, 6.478, 5.344], [-4.319, 10.797, 5.344], [0.0, 2.16, 5.344], [-6.448, 6.486, 6.871], [2.129, 6.513, 6.86], [-2.159, 2.243, 6.862], [-2.149, 6.442, 6.904], [-2.16, 10.761, 6.871], [2.161, 4.348, 8.376], [-6.268, 4.27, 8.406], [1.815, 8.683, 8.445], [-2.387, 4.347, 8.531], [-2.059, 8.579, 8.558], [-0.105, 0.727, 9.34], [-4.31, 9.143, 9.845], [-0.025, 3.712, 9.787], [-0.168, 10.141, 9.858], [-1.188, 6.179, 10.104], [-4.381, 4.363, 10.121], [2.366, 6.99, 10.356], [-2.924, 11.757, 10.518], [-3.082, 6.141, 11.713], [0.292, 7.301, 11.781], [-1.969, 8.452, 11.644], [-6.08, 5.017, 11.835], [0.304, 1.928, 11.794], [-5.227, 7.345, 11.757], [1.613, 9.498, 11.834], [3.739, 8.18, 12.022], [-2.045, 3.706, 11.909], [1.05, 4.785, 12.037], [-0.783, 11.047, 12.274], [-4.292, 10.034, 12.323], [-1.134, 5.953, 13.364], [-4.162, 4.764, 13.459], [2.101, 6.937, 13.446], [-2.986, 12.28, 13.503], [-2.321, 9.847, 13.813], [-5.804, 8.778, 13.821], [-3.166, 2.39, 13.8], [-0.255, 3.472, 13.756], [-1.027, 0.796, 14.204], [-0.131, 8.566, 14.05], [-6.536, 6.292, 14.1], [-3.42, 7.481, 14.068], [-4.425, 10.618, 15.309], [0.874, 5.279, 15.37], [-5.362, 3.051, 15.395], [-2.177, 4.192, 15.387], [-7.665, 4.532, 15.79], [1.92, 7.775, 15.745], [-4.526, 5.637, 15.743], [-1.339, 6.742, 15.711], [0.13, 2.574, 16.062], [1.244, 10.123, 16.084], [-5.388, 7.966, 16.102], [-2.084, 9.06, 16.116], [3.398, 9.022, 17.671], [0.106, 7.979, 17.653], [-6.386, 5.766, 17.707], [-3.19, 6.885, 17.649], [-1.777, 2.94, 17.654], [-0.694, 10.479, 17.654], [1.358, 4.03, 17.668], [-4.027, 9.4, 17.635], [-2.928, 11.627, 17.658], [2.446, 6.292, 17.635], [-3.984, 4.142, 17.665], [-0.83, 5.266, 17.668], [0.092, 2.589, 19.245], [1.229, 10.147, 19.205], [-5.339, 7.993, 19.209], [-2.101, 9.066, 19.183], [-7.747, 4.521, 19.569], [1.938, 7.773, 19.573], [-4.518, 5.633, 19.584], [-1.289, 6.748, 19.589], [-2.22, 4.178, 19.966], [-5.423, 3.054, 19.931], [0.98, 5.26, 19.908], [-4.436, 10.654, 19.965], [-1.113, 0.874, 21.13], [-0.094, 8.532, 21.15], [-6.53, 6.29, 21.133], [-3.336, 7.367, 21.152], [-0.152, 3.494, 21.545], [-3.403, 2.386, 21.507], [-5.738, 8.815, 21.518], [-2.338, 9.957, 21.466], [-0.952, 5.876, 21.885], [-4.249, 4.728, 21.9], [2.13, 6.91, 21.908], [-3.064, 12.32, 21.885]]}}, {"contact_face": "(10-10)", "contact_strains_percent": [2.1, -6.3], "area_angstrom2": 111.9, "formula": "As48Ge35In54Pd81", "electron_barrier_eV": -0.48, "hole_barrier_eV": 0.73, "interface_energy_J_per_m2": 0.76, "rough_electron_barriers_at_the_semiconductors_upper_and_lower_faces_from_the_field_in_its_middle_eV": [-0.37, -0.6], "k_mesh": [4, 2, 1], "largest_force_eV_per_angstrom": 0.051, "relaxation_settled": true, "thickest_mixed_layer_angstrom": 0.7, "contact_atoms": 116, "contact_atoms_over_3.6_angstrom_from_the_semiconductors": 76, "structure_from_the_learned_potential": {"lattice_angstrom": [[4.319, 8.638, 0.0], [-8.638, 8.638, 0.0], [1.081, 3.859, 41.094]], "species": ["Pd", "Pd", "Pd", "Pd", "Pd", "Pd", "Pd", "Pd", "Pd", "Pd", "Ge", "Ge", "Ge", "Pd", "Pd", "Pd", "Ge", "Pd", "Pd", "Ge", "Pd", "Pd", "In", "In", "In", "In", "Pd", "In", "Pd", "Pd", "In", "As", "As", "As", "As", "As", "As", "In", "In", "In", "In", "In", "In", "As", "As", "As", "As", "As", "As", "In", "In", "In", "In", "In", "In", "As", "As", "As", "As", "As", "As", "In", "In", "In", "In", "In", "In", "As", "As", "As", "As", "As", "As", "In", "In", "In", "In", "In", "In", "As", "As", "As", "As", "As", "As", "In", "In", "In", "In", "In", "In", "As", "As", "As", "As", "As", "As", "In", "In", "In", "In", "In", "In", "As", "As", "As", "As", "As", "As", "In", "In", "In", "In", "In", "In", "As", "As", "As", "As", "As", "In", "In", "Pd", "In", "In", "In", "In", "As", "Pd", "Pd", "Pd", "Pd", "Pd", "Pd", "Pd", "Pd", "Pd", "Ge", "Pd", "Ge", "Ge", "Ge", "Ge", "Pd", "Pd", "Pd", "Pd", "Pd", "Pd", "Pd", "Pd", "Pd", "Pd", "Ge", "Ge", "Ge", "Ge", "Ge", "Pd", "Pd", "Pd", "Pd", "Pd", "Pd", "Pd", "Pd", "Pd", "Pd", "Ge", "Ge", "Ge", "Ge", "Ge", "Pd", "Pd", "Pd", "Pd", "Pd", "Pd", "Pd", "Pd", "Pd", "Pd", "Ge", "Ge", "Ge", "Ge", "Ge", "Pd", "Pd", "Pd", "Pd", "Pd", "Pd", "Pd", "Pd", "Pd", "Pd", "Ge", "Ge", "Ge", "Ge", "Ge", "Pd", "Pd", "Pd", "Pd", "Pd", "Pd", "Pd", "Pd", "Pd", "Pd", "Ge", "Ge", "Ge", "Ge", "Ge"], "cartesian_positions_angstrom": [[-3.288, 9.084, -15.373], [-2.406, 5.676, -15.313], [-4.196, 12.639, -15.303], [-1.573, 2.079, -15.254], [3.586, 7.324, -15.264], [-5.423, 10.279, -14.058], [-4.494, 6.854, -13.939], [0.689, 12.125, -13.974], [2.324, 5.087, -13.887], [1.459, 8.521, -13.965], [-2.126, 7.666, -13.74], [-3.109, 11.06, -13.764], [-1.278, 4.086, -13.667], [0.703, 2.699, -13.602], [-0.981, 9.859, -13.653], [-7.049, 7.98, -13.586], [-3.965, 14.491, -13.548], [-1.841, 13.227, -13.566], [-0.17, 6.294, -13.529], [-0.522, 0.565, -13.504], [-3.592, 9.042, -12.208], [-4.248, 12.444, -12.019], [1.047, 10.36, -11.909], [1.76, 6.505, -11.661], [-5.684, 6.671, -11.567], [-6.372, 10.634, -11.538], [-0.098, 4.403, -11.39], [-2.181, 6.211, -11.289], [-0.677, 1.62, -11.245], [-4.235, 4.358, -11.192], [-1.82, 10.821, -11.143], [-2.44, 13.163, -10.125], [-6.248, 12.959, -10.126], [2.16, 8.546, -10.056], [-2.071, 3.62, -10.045], [-6.452, 8.589, -9.903], [-2.253, 8.488, -9.862], [0.144, 4.316, -8.497], [-0.073, 12.951, -8.458], [4.303, 8.668, -8.444], [0.02, 8.644, -8.417], [-4.368, 8.63, -8.303], [-4.372, 13.0, -8.245], [0.013, 2.182, -6.921], [0.01, 6.453, -6.933], [-0.013, 10.806, -6.916], [-4.322, 6.428, -6.879], [-4.313, 10.797, -6.844], [-4.324, 15.197, -6.852], [-6.478, 6.478, -5.344], [-6.478, 10.797, -5.344], [2.16, 6.478, -5.344], [-2.16, 2.16, -5.344], [-2.16, 6.478, -5.344], [-2.16, 10.797, -5.344], [-6.478, 8.638, -3.818], [-6.478, 12.957, -3.818], [2.16, 8.638, -3.818], [-2.16, 4.319, -3.818], [-2.16, 8.638, -3.818], [-2.16, 12.957, -3.818], [0.0, 12.957, -2.29], [-4.319, 8.638, -2.29], [-4.319, 12.957, -2.29], [-4.319, 17.276, -2.29], [0.0, 4.319, -2.29], [0.0, 8.638, -2.29], [-4.319, 6.478, -0.764], [-4.319, 10.797, -0.764], [-4.319, 15.116, -0.764], [0.0, 2.16, -0.764], [0.0, 6.478, -0.764], [0.0, 10.797, -0.764], [-2.16, 2.16, 0.764], [-2.16, 6.478, 0.764], [-2.16, 10.797, 0.764], [-2.16, 15.116, 0.764], [-6.478, 10.797, 0.764], [2.16, 6.478, 0.764], [-2.16, 4.319, 2.29], [-2.16, 8.638, 2.29], [-2.16, 12.957, 2.29], [-6.478, 8.638, 2.29], [-6.478, 12.957, 2.29], [2.16, 8.638, 2.29], [-4.319, 17.276, 3.818], [0.0, 4.319, 3.818], [0.0, 8.638, 3.818], [0.0, 12.957, 3.818], [-4.319, 8.638, 3.818], [-4.319, 12.957, 3.818], [0.0, 2.16, 5.344], [0.0, 6.478, 5.344], [0.0, 10.797, 5.344], [-4.319, 6.478, 5.344], [-4.319, 10.797, 5.344], [-4.319, 15.116, 5.344], [-2.163, 15.005, 6.837], [-6.485, 10.844, 6.809], [2.152, 6.611, 6.846], [2.16, 10.776, 6.861], [-2.154, 6.509, 6.915], [-2.144, 10.776, 6.879], [-6.614, 8.604, 8.191], [2.148, 4.417, 8.272], [-2.069, 4.27, 8.422], [-2.109, 12.89, 8.484], [-2.096, 8.673, 8.522], [2.053, 8.7, 8.521], [-4.49, 8.736, 9.661], [-4.392, 13.024, 9.836], [0.15, 12.676, 9.97], [0.002, 0.139, 9.881], [0.106, 4.249, 9.928], [-0.001, 8.577, 10.253], [-4.105, 6.53, 11.024], [-5.369, 10.825, 11.128], [-4.326, 15.23, 11.441], [0.777, 2.159, 11.497], [0.401, 6.047, 11.903], [-0.599, 10.995, 12.256], [-1.971, 14.47, 12.208], [0.38, 8.351, 12.899], [-2.413, 3.766, 13.186], [-5.918, 13.861, 13.177], [-3.207, 7.236, 13.338], [-4.315, 10.495, 13.457], [2.706, 8.927, 13.539], [-3.617, 16.382, 13.822], [-0.03, 2.276, 13.881], [-2.401, 12.498, 13.893], [-0.885, 5.918, 13.977], [-1.866, 9.536, 14.112], [-5.049, 8.335, 15.176], [1.021, 10.138, 15.132], [-6.016, 11.85, 15.173], [-4.18, 5.032, 15.239], [-2.037, 14.815, 15.077], [1.77, 6.742, 15.278], [-7.098, 9.61, 15.359], [-0.3, 8.009, 15.425], [0.576, 4.468, 15.397], [-1.02, 11.474, 15.595], [-4.406, 14.073, 15.524], [-1.776, 3.779, 15.844], [3.439, 8.93, 15.877], [-2.624, 7.26, 15.923], [-3.529, 10.802, 16.0], [-7.347, 7.574, 16.954], [0.386, 2.531, 17.011], [-2.211, 13.151, 17.028], [-0.47, 6.043, 17.073], [-1.32, 9.497, 17.121], [3.249, 6.909, 17.392], [2.337, 10.522, 17.445], [-2.803, 5.316, 17.491], [-3.681, 8.839, 17.503], [-4.566, 12.392, 17.474], [-5.867, 10.0, 17.701], [1.86, 4.805, 17.788], [1.12, 8.324, 17.758], [0.167, 11.802, 17.811], [-4.887, 6.657, 17.822], [-0.245, 0.47, 18.97], [-0.999, 4.006, 19.101], [-1.98, 7.462, 19.103], [-2.741, 10.986, 19.088], [-3.7, 14.356, 19.114], [-6.66, 7.915, 19.352], [1.126, 2.615, 19.395], [0.231, 6.215, 19.448], [-0.585, 9.627, 19.468], [-1.47, 13.177, 19.424], [-4.426, 8.715, 19.864], [-5.273, 12.034, 19.829], [2.505, 6.88, 19.803], [1.671, 10.387, 19.823], [-3.502, 5.14, 19.866], [-3.731, 16.217, 21.372], [-0.278, 2.363, 21.403], [-1.151, 5.836, 21.457], [-2.017, 9.29, 21.433], [-2.88, 12.767, 21.413], [-4.052, 10.606, 21.466], [-4.938, 14.042, 21.423], [2.852, 8.835, 21.38], [-2.323, 3.654, 21.468], [-3.201, 7.136, 21.405], [-6.423, 9.887, 21.542], [1.339, 4.673, 21.394], [0.484, 8.133, 21.394], [-0.381, 11.591, 21.44], [-5.561, 6.432, 21.42], [-4.352, 8.622, 23.038], [-5.25, 12.136, 23.037], [2.508, 6.913, 23.011], [1.66, 10.303, 23.011], [-3.524, 5.216, 23.015], [-6.639, 7.936, 23.401], [1.108, 2.793, 23.436], [0.268, 6.116, 23.461], [-0.6, 9.632, 23.418], [-1.455, 13.114, 23.387], [-2.782, 10.93, 23.746], [-3.64, 14.429, 23.754], [-0.163, 0.578, 23.714], [-1.124, 3.954, 23.796], [-1.89, 7.457, 23.797], [-5.862, 10.061, 25.032], [1.944, 4.835, 25.104], [1.034, 8.253, 25.095], [0.28, 11.796, 25.077], [-4.991, 6.65, 25.064], [-3.667, 8.846, 25.42], [-4.526, 12.195, 25.418], [3.225, 7.056, 25.394], [2.376, 10.415, 25.406], [-2.8, 5.384, 25.381]]}, "structure_relaxed_in_r2scan": {"lattice_angstrom": [[4.319, 8.638, 0.0], [-8.638, 8.638, 0.0], [1.086, 3.859, 41.104]], "species": ["Pd", "Pd", "Pd", "Pd", "Pd", "Pd", "Pd", "Pd", "Pd", "Pd", "Ge", "Ge", "Ge", "Pd", "Pd", "Pd", "Ge", "Pd", "Pd", "Ge", "Pd", "Pd", "In", "In", "In", "In", "Pd", "In", "Pd", "Pd", "In", "As", "As", "As", "As", "As", "As", "In", "In", "In", "In", "In", "In", "As", "As", "As", "As", "As", "As", "In", "In", "In", "In", "In", "In", "As", "As", "As", "As", "As", "As", "In", "In", "In", "In", "In", "In", "As", "As", "As", "As", "As", "As", "In", "In", "In", "In", "In", "In", "As", "As", "As", "As", "As", "As", "In", "In", "In", "In", "In", "In", "As", "As", "As", "As", "As", "As", "In", "In", "In", "In", "In", "In", "As", "As", "As", "As", "As", "As", "In", "In", "In", "In", "In", "In", "As", "As", "As", "As", "As", "In", "In", "Pd", "In", "In", "In", "In", "As", "Pd", "Pd", "Pd", "Pd", "Pd", "Pd", "Pd", "Pd", "Pd", "Ge", "Pd", "Ge", "Ge", "Ge", "Ge", "Pd", "Pd", "Pd", "Pd", "Pd", "Pd", "Pd", "Pd", "Pd", "Pd", "Ge", "Ge", "Ge", "Ge", "Ge", "Pd", "Pd", "Pd", "Pd", "Pd", "Pd", "Pd", "Pd", "Pd", "Pd", "Ge", "Ge", "Ge", "Ge", "Ge", "Pd", "Pd", "Pd", "Pd", "Pd", "Pd", "Pd", "Pd", "Pd", "Pd", "Ge", "Ge", "Ge", "Ge", "Ge", "Pd", "Pd", "Pd", "Pd", "Pd", "Pd", "Pd", "Pd", "Pd", "Pd", "Ge", "Ge", "Ge", "Ge", "Ge", "Pd", "Pd", "Pd", "Pd", "Pd", "Pd", "Pd", "Pd", "Pd", "Pd", "Ge", "Ge", "Ge", "Ge", "Ge"], "cartesian_positions_angstrom": [[-3.291, 9.075, -15.371], [-2.4, 5.646, -15.341], [-4.202, 12.622, -15.318], [-1.577, 2.126, -15.262], [3.602, 7.342, -15.286], [-5.423, 10.271, -14.049], [-4.464, 6.822, -13.943], [0.687, 12.121, -13.965], [2.35, 5.126, -13.928], [1.5, 8.553, -13.967], [-2.101, 7.634, -13.77], [-3.097, 11.042, -13.797], [-1.287, 4.116, -13.681], [0.728, 2.785, -13.589], [-0.969, 9.849, -13.635], [-7.018, 7.957, -13.622], [-3.948, 14.499, -13.584], [-1.84, 13.228, -13.574], [-0.122, 6.311, -13.563], [-0.449, 0.599, -13.59], [-3.59, 8.997, -12.256], [-4.266, 12.426, -12.081], [1.032, 10.376, -11.899], [1.737, 6.464, -11.64], [-5.678, 6.727, -11.575], [-6.38, 10.62, -11.526], [-0.205, 4.432, -11.388], [-2.24, 6.253, -11.307], [-0.66, 1.604, -11.336], [-4.285, 4.369, -11.19], [-1.89, 10.802, -11.144], [-2.484, 13.185, -10.193], [-6.233, 12.949, -10.127], [2.183, 8.541, -10.074], [-2.13, 3.604, -10.003], [-6.429, 8.591, -9.843], [-2.239, 8.496, -9.808], [0.131, 4.332, -8.539], [-0.095, 12.968, -8.482], [4.306, 8.663, -8.435], [0.052, 8.647, -8.415], [-4.347, 8.644, -8.267], [-4.363, 13.02, -8.259], [0.009, 2.199, -6.92], [0.014, 6.455, -6.92], [-0.014, 10.822, -6.904], [-4.326, 6.426, -6.858], [-4.312, 10.826, -6.822], [-4.324, 15.197, -6.826], [-6.478, 6.478, -5.344], [-6.478, 10.797, -5.344], [2.16, 6.478, -5.344], [-2.16, 2.16, -5.344], [-2.16, 6.478, -5.344], [-2.16, 10.797, -5.344], [-6.478, 8.638, -3.818], [-6.478, 12.957, -3.818], [2.16, 8.638, -3.818], [-2.16, 4.319, -3.818], [-2.16, 8.638, -3.818], [-2.16, 12.957, -3.818], [0.0, 12.957, -2.29], [-4.319, 8.638, -2.29], [-4.319, 12.957, -2.29], [-4.319, 17.276, -2.29], [0.0, 4.319, -2.29], [0.0, 8.638, -2.29], [-4.319, 6.478, -0.764], [-4.319, 10.797, -0.764], [-4.319, 15.116, -0.764], [0.0, 2.16, -0.764], [0.0, 6.478, -0.764], [0.0, 10.797, -0.764], [-2.16, 2.16, 0.764], [-2.16, 6.478, 0.764], [-2.16, 10.797, 0.764], [-2.16, 15.116, 0.764], [-6.478, 10.797, 0.764], [2.16, 6.478, 0.764], [-2.16, 4.319, 2.29], [-2.16, 8.638, 2.29], [-2.16, 12.957, 2.29], [-6.478, 8.638, 2.29], [-6.478, 12.957, 2.29], [2.16, 8.638, 2.29], [-4.319, 17.276, 3.818], [0.0, 4.319, 3.818], [0.0, 8.638, 3.818], [0.0, 12.957, 3.818], [-4.319, 8.638, 3.818], [-4.319, 12.957, 3.818], [0.0, 2.16, 5.344], [0.0, 6.478, 5.344], [0.0, 10.797, 5.344], [-4.319, 6.478, 5.344], [-4.319, 10.797, 5.344], [-4.319, 15.116, 5.344], [-2.164, 14.991, 6.845], [-6.482, 10.846, 6.825], [2.156, 6.625, 6.862], [2.16, 10.779, 6.878], [-2.16, 6.501, 6.924], [-2.146, 10.771, 6.888], [-6.623, 8.598, 8.173], [2.161, 4.426, 8.262], [-2.094, 4.277, 8.415], [-2.11, 12.889, 8.469], [-2.1, 8.661, 8.495], [2.058, 8.706, 8.526], [-4.493, 8.733, 9.645], [-4.382, 13.022, 9.849], [0.129, 12.669, 10.012], [0.017, 0.144, 9.896], [0.104, 4.263, 9.899], [-0.021, 8.617, 10.282], [-4.11, 6.533, 11.007], [-5.35, 10.812, 11.105], [-4.31, 15.238, 11.427], [0.791, 2.188, 11.464], [0.394, 6.014, 11.894], [-0.63, 10.981, 12.271], [-1.96, 14.47, 12.234], [0.394, 8.308, 12.912], [-2.413, 3.728, 13.246], [-5.938, 13.887, 13.182], [-3.217, 7.236, 13.323], [-4.327, 10.504, 13.467], [2.737, 8.945, 13.528], [-3.565, 16.425, 13.873], [0.01, 2.3, 13.896], [-2.397, 12.513, 13.949], [-0.899, 5.887, 13.99], [-1.881, 9.518, 14.123], [-5.032, 8.345, 15.165], [0.992, 10.13, 15.131], [-5.973, 11.89, 15.202], [-4.174, 5.001, 15.243], [-1.994, 14.836, 15.105], [1.777, 6.749, 15.301], [-7.06, 9.65, 15.386], [-0.319, 7.982, 15.408], [0.586, 4.46, 15.394], [-1.041, 11.438, 15.642], [-4.4, 14.117, 15.521], [-1.784, 3.752, 15.885], [3.445, 8.968, 15.874], [-2.65, 7.232, 15.934], [-3.528, 10.77, 16.036], [-7.35, 7.606, 16.95], [0.401, 2.546, 17.028], [-2.222, 13.141, 17.017], [-0.462, 6.034, 17.055], [-1.326, 9.459, 17.128], [3.253, 6.953, 17.393], [2.342, 10.499, 17.466], [-2.805, 5.323, 17.509], [-3.693, 8.817, 17.526], [-4.558, 12.39, 17.474], [-5.876, 9.996, 17.769], [1.888, 4.831, 17.787], [1.107, 8.322, 17.771], [0.174, 11.792, 17.818], [-4.911, 6.641, 17.832], [-0.228, 0.484, 18.985], [-1.039, 4.004, 19.084], [-1.99, 7.425, 19.107], [-2.728, 10.98, 19.115], [-3.712, 14.371, 19.09], [-6.647, 7.904, 19.351], [1.129, 2.668, 19.4], [0.231, 6.196, 19.434], [-0.591, 9.6, 19.461], [-1.482, 13.18, 19.41], [-4.423, 8.684, 19.892], [-5.264, 12.056, 19.831], [2.501, 6.883, 19.801], [1.654, 10.365, 19.835], [-3.524, 5.134, 19.88], [-3.705, 16.232, 21.37], [-0.259, 2.366, 21.398], [-1.125, 5.818, 21.459], [-2.001, 9.288, 21.436], [-2.857, 12.773, 21.415], [-4.033, 10.612, 21.462], [-4.91, 14.054, 21.418], [2.869, 8.835, 21.385], [-2.308, 3.65, 21.461], [-3.176, 7.122, 21.421], [-6.399, 9.904, 21.52], [1.369, 4.684, 21.425], [0.504, 8.129, 21.39], [-0.364, 11.585, 21.459], [-5.542, 6.432, 21.461], [-4.35, 8.628, 23.037], [-5.243, 12.141, 23.045], [2.519, 6.903, 23.018], [1.658, 10.308, 23.017], [-3.528, 5.192, 23.03], [-6.636, 7.97, 23.398], [1.119, 2.778, 23.424], [0.279, 6.127, 23.462], [-0.593, 9.613, 23.409], [-1.449, 13.09, 23.397], [-2.789, 10.925, 23.765], [-3.613, 14.437, 23.749], [-0.195, 0.573, 23.744], [-1.122, 3.961, 23.818], [-1.901, 7.437, 23.788], [-5.869, 10.051, 25.029], [1.929, 4.852, 25.095], [1.072, 8.274, 25.084], [0.288, 11.798, 25.082], [-4.992, 6.656, 25.069], [-3.672, 8.845, 25.418], [-4.522, 12.195, 25.408], [3.234, 7.034, 25.397], [2.397, 10.451, 25.398], [-2.807, 5.396, 25.389]]}}], "notes_on_the_results": {"notes": ["at electron barriers under 0.11 eV the Fermi level is inside r²SCAN's own conduction band, whose electrons may hold the barrier up", "the search could add or remove atoms at the chemical potentials given, as if from a reservoir, and the interface energy includes what that gained; had the two crystals been their only source, with pure elements left over, the same cells would give 1.20 J/m², or less if those elements reacted in turn"]}, "run_times": ["structure search with the learned potential PET-MAD, 2 runs (171 to 218 atoms): 1,028 to 1,029 s each on 16 vCPUs (AMD EPYC).", "r²SCAN relaxation in our DFT code (171 atoms): 432 s on 16 vCPUs (Intel Xeon).", "r²SCAN single point in our DFT code (171 atoms): 1,080 s on 60 vCPUs (Intel Xeon).", "r²SCAN relaxation in our DFT code (218 atoms): 373 s on 60 vCPUs (AMD EPYC).", "r²SCAN single point in our DFT code (218 atoms): 377 s on 60 vCPUs (Intel Xeon)."]}